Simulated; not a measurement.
{"formula": "Nb5Cr4Fe", "space_group": "P4/mmm", "property": "Bader charges", "method": {"name": "r²SCAN, with Bader's analysis of the density", "program": "our DFT code", "known_error": "In our tests on over 100 crystals, our DFT code's and VASP's mean charges of an element differed by 0.01 e in the median, and by about 0.3 e at most, in perchlorates, where our DFT code's match a calculation with all the electrons."}, "notes": ["Sites are numbered by element in the order of the structure's list, and are given only where an element's atoms differ by 0.05 e or more.", "A Bader charge is not an oxidation state: in a salt it's usually smaller, and in an alloy it also counts how the atoms share the space.", "Our own script averages the atoms' charges, and gives any maximum of the density on a bond between two like atoms of a non-metal or metalloid to those atoms.", "Electrons between the atoms, as in an electride, count as an atom's unless the density has a maximum there.", "The remaining notes are on the crystal's structure and ground state.", "r²SCAN puts the magnetic metals Cr, Fe and Co too low in energy beside many of their compounds, so one that has been made can seem unstable, most of all where that element is among its competing phases.", "r²SCAN can give a metal moments that are too large, or that the real one lacks, and can choose the wrong order."], "values": {"mean_charges_e": {"Nb": 0.43, "Cr": -0.33, "Fe": -0.82}, "charges_of_unlike_sites_e": {"Nb1": 0.33, "Nb2": 0.36, "Nb3": 0.55}, "mean_basin_volumes_Å3": {"Nb": 15.6, "Cr": 13.9, "Fe": 14.7}}, "structure": {"cell": {"a": 3.094, "c": 15.48}, "sites": [["Nb", "1a", 0, 0, 0], ["Nb", "2g", 0, 0, 0.2022], ["Nb", "2g", 0, 0, 0.4013], ["Cr", "2h", 0.5, 0.5, 0.1003], ["Cr", "2h", 0.5, 0.5, 0.3014], ["Fe", "1d", 0.5, 0.5, 0.5]], "relaxed_in": "r²SCAN", "starting_structure": "a guess, made by putting other elements into a known structure and scaling its cell"}, "ground_state": {"method": "r²SCAN", "program": "our DFT code", "energy_above_hull_meV_per_atom": 144, "magnetic_order": "ferrimagnetic"}, "run_times": {"this_property": ["Our DFT code, r²SCAN single point with Bader charges (10 atoms, 576 k-points, spin-polarised): 1.8 min on 4 vCPUs (AMD EPYC)."]}}